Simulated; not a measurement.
{"formula": "La2Ru", "space_group": "C2/m", "property": "Bader charges", "method": {"name": "r²SCAN+rVV10, with Bader's analysis of the density", "program": "our DFT code", "known_error": "In our tests on over 100 crystals, our DFT code's and VASP's mean charges of an element differed by 0.01 e in the median, and by about 0.3 e at most, in perchlorates, where our DFT code's match a calculation with all the electrons."}, "notes": ["Sites are numbered by element in the order of the structure's list, and are given only where an element's atoms differ by 0.05 e or more.", "A Bader charge is not an oxidation state: in a salt it's usually smaller, and in an alloy it also counts how the atoms share the space.", "Our own script averages the atoms' charges, and gives any maximum of the density on a bond between two like atoms of a non-metal or metalloid to those atoms.", "Electrons between the atoms, as in an electride, count as an atom's unless the density has a maximum there."], "caution": "The crystal's structure or ground state is in some doubt; see the notes after the results.", "structure": {"cell": {"a": 13.826, "b": 4.19, "c": 6.403, "beta": 103.18}, "sites": [["La", "4i", 0.1089, 0, 0.3232], ["La", "4i", 0.3503, 0, 0.1726], ["Ru", "4i", 0.2656, 0, 0.6837]], "relaxed_in": "r²SCAN+rVV10", "starting_structure": "a calculated one from the Alexandria database"}, "values": {"mean_charges_e": {"La": 0.77, "Ru": -1.53}, "charges_of_unlike_sites_e": {"La1": 0.61, "La2": 0.92}, "mean_basin_volumes_Å3": {"La": 31.7, "Ru": 26.8}}, "ground_state": {"method": "r²SCAN+rVV10", "program": "our DFT code", "energy_above_hull_meV_per_atom": 58, "magnetic_order": "none"}, "notes_on_the_results": {"notes": ["The remaining notes are on the crystal's structure and ground state.", "The crystal lies 58 meV per atom above another structure of this formula, one from OQMD in space group Pnma."]}, "run_times": {"this_property": ["Our DFT code, r²SCAN+rVV10 single point with Bader charges (6 atoms, 540 k-points): 12 s on 16 vCPUs (AMD EPYC)."]}}